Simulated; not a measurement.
{"formula": "Rb4OBr2", "space_group": "I4/mmm", "property": "Seebeck coefficient against doping and temperature", "of": {"carriers": "electrons"}, "method": {"name": "Boltzmann equation at a constant relaxation time, on HSE06's bands with spin–orbit coupling, as our own script fitted them to its levels and r²SCAN's", "program": "The DFT code and BoltzTraP2 26.3.1", "known_error": "In our tests on 16 doped crystals with gaps under 1 eV in r²SCAN, it missed 66 measured coefficients by 20 μV/K in the median, and nine in ten by under 70. Our checks add no k-points between the lines that a note describes, so a value can occasionally be off by several times what they show, above all where many bands cross near an edge, as in a supercell."}, "notes": ["Each mass is that of one parabolic band with as many electrons and the same conductivity or Seebeck coefficient.", "The values without an axis are for grains of all orientations side by side.", "While one sign of carrier conducts, the coefficient depends on how the relaxation time changes with energy, and not on its length. The second set of values has scattering in proportion to the density of states, which in doped crystals missed measurements by more, nearly always falling short, and sometimes had the wrong sign.", "The highest power factor is sought among the dopings of 10¹⁷ to 10²¹ per cm³ that give the coefficient the carriers' own sign, and leave the Fermi level within 0.5 eV of the gap.", "Doping only moves the Fermi level in the static crystal's bands, which is crude at 10²¹ per cm³. Phonon drag and polarons are left out, and whether the crystal can be so doped or so heated isn't calculated."], "caution": "Some of these results are doubtful; see the notes after them.", "structure": {"cell": {"a": 5.376, "c": 17.127}, "sites": [["Rb", "4c", 0, 0.5, 0], ["Rb", "4e", 0, 0, 0.1555], ["O", "2a", 0, 0, 0], ["Br", "4e", 0, 0, 0.3584]], "relaxed_in": "r²SCAN+rVV10", "starting_structure": "a measured one from the Crystallography Open Database"}, "values": {"net_doping_per_cm3": [1e+18, 1e+19, 1e+20, 1e+21], "seebeck_coefficient_microvolt_per_K": {"300 K": [-378, -190, -57, null], "600 K": [-468, -274, -107, null], "900 K": [-522, -326, -146, null]}, "seebeck_coefficient_with_scattering_by_density_of_states_microvolt_per_K": {"300 K": [-331, -150, -34, null], "600 K": [-420, -227, -70, null], "900 K": [-471, -275, -102, null]}, "seebeck_coefficient_by_axis_microvolt_per_K": {"a": {"300 K": [-379, -191, -57, null], "600 K": [-469, -275, -108, null], "900 K": [-524, -327, -148, null]}, "c": {"300 K": [-376, -189, -56, null], "600 K": [-466, -272, -104, null], "900 K": [-518, -322, -141, null]}}, "conductivity_over_relaxation_time_1e18_per_ohm_m_s": {"300 K": [0.068, 0.67, 6.3, null], "600 K": [0.066, 0.65, 6.2, null], "900 K": [0.063, 0.63, 6.0, null]}, "conductivity_over_relaxation_time_by_axis_1e18_per_ohm_m_s": {"a": {"300 K": [0.071, 0.7, 6.7, null], "600 K": [0.069, 0.68, 6.5, null], "900 K": [0.067, 0.66, 6.4, null]}, "c": {"300 K": [0.062, 0.62, 5.7, null], "600 K": [0.059, 0.59, 5.5, null], "900 K": [0.057, 0.56, 5.3, null]}}, "undoped_seebeck_coefficient_microvolt_per_K": {"900 K": -473}, "undoped_seebeck_coefficient_with_scattering_by_density_of_states_microvolt_per_K": {"900 K": -927}, "undoped_seebeck_coefficient_by_axis_microvolt_per_K": {"a": {"900 K": -317}, "c": {"900 K": -1002}}, "undoped_conductivity_over_relaxation_time_1e18_per_ohm_m_s": {"900 K": 0.00029}, "undoped_conductivity_over_relaxation_time_by_axis_1e18_per_ohm_m_s": {"a": {"900 K": 0.00034}, "c": {"900 K": 0.0002}}, "undoped_carriers_of_each_sign_per_cm3": {"900 K": 3500000000000000.0}, "fermi_level_above_the_conduction_band_bottom_eV": {"300 K": [-0.05, 0.03, 0.18, null], "600 K": [-0.15, -0.02, 0.17, null], "900 K": [-0.28, -0.09, 0.15, null]}, "conductivity_mass_in_electron_masses": {"300 K": [0.42, 0.42, 0.45, null], "600 K": [0.43, 0.43, 0.45, null], "900 K": [0.45, 0.45, 0.47, null]}, "seebeck_mass_in_electron_masses": {"300 K": [0.41, 0.41, 0.42, null], "600 K": [0.41, 0.41, 0.42, null], "900 K": [0.42, 0.42, 0.42, null]}, "highest_power_factor_over_relaxation_time_1e10_W_per_m_K2_s": {"300 K": 2.7, "600 K": 7.3, "900 K": 13}, "doping_at_that_power_factor_per_cm3": {"300 K": 2e+19, "600 K": 6e+19, "900 K": 1e+20}, "seebeck_coefficient_at_that_power_factor_microvolt_per_K": {"300 K": -133, "600 K": -135, "900 K": -138}, "gap_of_these_bands_eV": 1.7}, "ground_state": {"method": "r²SCAN+rVV10", "program": "dft", "energy_above_hull_meV_per_atom": 17, "magnetic_order": "none"}, "notes_on_the_results": {"notes": ["The bands are r²SCAN's, corrected by a fit to HSE06's own levels at 49 k-points. Near the edges the fit misses a point that is left out of it by about 1 meV, on average.", "The bands have a gap of 1.70 eV, against a gap of 0.92 eV in r²SCAN with spin–orbit coupling.", "Within 0.3 eV of their bottom, the conduction bands have minima at Γ (one valley).", "The sums count the calculated bands' states within 1.2 eV of the band edges, with BoltzTraP2's limit on the Fermi function's argument (fd._FD_XMAX) set to 60. For the second set, our script finds the mean squared velocity at each energy in bins of 0.005 meV, on up to eight randomly shifted k-meshes.", "BoltzTraP2 interpolated the bands from 278 k-points that symmetry leaves distinct, and misses further points near the edges by about 1 meV. The crystal's lattice planes lie up to 8.6 Å apart, so each k-point near a band edge was put on a line of 12 across the zone, at right angles to those planes. As a check, the sums were repeated with lines of half as many, and with a Fourier series that is smoother from one line to the next, each time with other random shifts. That changes the given tables of Seebeck coefficients and conductivities by 1% or less, with a coefficient's size taken as at least 86 μV/K and at most 500.", "The undoped values hang on the gap, and the coefficient above all on the assumption that electrons and holes have the same relaxation time. At 900 K they hold only for a perfect crystal, since a real one's defects can outnumber so few carriers. At 300 and 600 K so few carriers cross the gap that they aren't given.", "A null Seebeck coefficient at one doping is where the Fermi level would lie over 0.5 eV beyond the gap, which wasn't calculated.", "The remaining notes are on the crystal's structure and ground state.", "At its size, the gap in r²SCAN+rVV10 is typically 20 to 40% too narrow, by our tests, and can be under half the real one."]}, "run_times": {"this_property": ["r²SCAN single point, 2 runs (7 atoms): 6 s (36 k-points) and 8 s (147 k-points) on 4 vCPUs (AMD EPYC).", "r²SCAN single point with band energies, 2 runs (7 atoms, 100 k-points): 8 s (bands at 3 k-points) and 12 s (bands at 60 k-points) on 4 vCPUs (AMD EPYC).", "r²SCAN+SOC single point with band energies, 4 runs (7 atoms, 72 k-points): from 7 s (bands at 20 k-points) to 17 s (bands at 102 k-points) on 16 vCPUs (AMD EPYC), summing to 48 s.", "r²SCAN+SOC single point with band energies (7 atoms, 72 k-points, bands at 8 k-points): 18 s on 4 vCPUs (AMD EPYC).", "Gaussian-process model of a hybrid's correction to the bands, 3 runs: 1 s each on 4 vCPUs (Intel Xeon), summing to 3 s.", "HSE06+SOC single point with band energies, 2 runs (7 atoms, 32 k-points, light settings): 54 s (bands at 18 k-points) and 59 s (bands at 23 k-points) on 16 vCPUs (AMD EPYC).", "r²SCAN+SOC single point with band energies (7 atoms, 72 k-points, bands at 94 k-points): 32 s on 16 vCPUs (Intel Xeon).", "BoltzTraP2, band interpolation and Boltzmann transport, 3 runs (7 atoms, 4 bands): from 7 s (278 irreducible k-points) to 11 s (218 irreducible k-points) on 4 vCPUs (AMD EPYC), summing to 26 s.", "BoltzTraP2, band interpolation and search for valleys (7 atoms, 4 bands, 190 irreducible k-points): 3 s on 4 vCPUs (AMD EPYC).", "Together these used 57 vCPU-minutes."]}}